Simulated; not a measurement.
{"formula": "LiI", "space_group": "Fm-3m", "property": "the elastic constants, and the bulk, shear and Young's moduli", "method": {"name": "small strains, starting from the crystal as relaxed in LDA", "program": "our DFT code", "run_in": "LDA", "as_run": ["Our DFT code strained the relaxed crystal, in LDA."], "in_general": "The cell is strained slightly along each independent direction, its atoms are relaxed, and the elastic constants are read from the stresses, in the ground state's own method and magnetic order. The moduli are Hill's means for a dense polycrystal at 0 K. They say how a perfect crystal gives at first, and nothing of when it yields or breaks. Our DFT code, VASP or ABINIT gives the forces and stresses, and our own scripts fit the constants to them. Outside our DFT code they also relax the atoms, and they correct VASP's stress for its cutoff."}, "notes": ["Our DFT code strained the relaxed crystal, in LDA."], "structure": {"cell": {"a": 5.807}, "sites": [["Li", "4a", 0, 0, 0], ["I", "4b", 0.5, 0.5, 0.5]], "relaxed_in": "LDA", "starting_structure": "a measured one from the Crystallography Open Database"}, "values": {"bulk_modulus_in_GPa": 26, "shear_modulus_in_GPa": 17, "Young's_modulus_in_GPa": 42}, "notes_on_the_results": {"notes": ["Elastic constants in GPa (atoms relaxed under strains of about 1%): C₁₁ = 48.7, C₁₂ = 14.2, C₄₄ = 16.9.", "A polycrystal, by Hill's mean: bulk modulus 25.7 GPa, shear modulus 17.0 GPa, Young's modulus 41.8 GPa, Poisson's ratio 0.23."]}, "run_times": {"this_calculation": ["Our DFT code, LDA relaxation in a fixed cell for the elastic constants, 2 runs (2 atoms, 7×7×7 k-mesh, 1 step): 1 s each on 4 vCPUs (Intel Xeon)."]}}